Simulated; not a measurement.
{"formula": "KFeCrF6", "space_group": "C2/c", "property": "refractive index and optical absorption", "method": {"name": "r²SCAN+U by independent particles, moved to HSE06's gap, without excitons, local fields, phonons or spin–orbit coupling", "program": "dft", "known_error": "We have no test on magnets, and in our tests on 54 other crystals with direct gaps over 1.2 eV, it missed the refractive index measured below the gap by 3% on average."}, "notes": ["In a magnet one shift for all transitions is crude, and those within an ion's own shell, which colour many such crystals, are missing.", "The onsets share the error of HSE06's gap. In our tests on 44 magnetic insulators of 3d metals, HSE06 missed the measured gap, mostly an edge of absorption, by 0.7 eV on average, and was usually too wide.", "Coordinates of k are in the reciprocal axes of the conventional cell.", "The remaining notes are on the crystal's structure and ground state.", "The crystal's structure is within 0.1 Å of space group P-31c.", "In our tests on five chlorides and bromides, the gap in r²SCAN with a U was up to 1.5 eV too narrow. We have tested no fluoride, whose gap may be several eV too narrow.", "r²SCAN+U can choose the wrong magnetic order, or give one to a crystal that really has none.", "With a U, an order of the d orbitals can distort a crystal far more than it really does."], "caution": "Some of these results are doubtful; see the notes after them.", "structure": {"cell": {"a": 5.338, "b": 9.322, "c": 11.264, "beta": 90.03}, "sites": [["K", "4a", 0, 0, 0], ["Fe", "4e", 0, 0.3339, 0.25], ["Cr", "4e", 0, 0.6665, 0.25], ["F", "8f", 0.1267, 0.4896, 0.6558], ["F", "8f", 0.1638, 0.1931, 0.654], ["F", "8f", 0.1978, 0.1784, 0.1577]], "relaxed_in": "r²SCAN+U (U = 2.5 eV on Fe and 1 eV on Cr)", "starting_structure": "a calculated one from the Alexandria database"}, "values": {"refractive_index_at_long_wavelengths": 1.46, "electronic_permittivity": 2.13, "refractive_index_at_589_nm": 1.47, "refractive_index_at_589_nm_by_polarisation": {"nearly perpendicular to the ab plane": 1.46, "at 3° from a": 1.48, "along b": 1.48}, "birefringence_at_long_wavelengths": 0.022, "birefringence_at_589_nm": 0.025, "abbe_number": 56, "onset_of_direct_absorption_at_1_per_μm_eV": 4.31, "onset_above_band_gap_eV": 0.76, "onset_of_direct_absorption_at_10_per_μm_eV": 7.86, "direct_absorption_at_589_nm_per_μm": 0, "efficiency_of_an_ideal_solar_cell_0.5_μm_thick_by_direct_absorption_percent": 0.0}, "ground_state": {"method": "r²SCAN+U", "program": "dft", "energy_above_hull_meV_per_atom": 13, "magnetic_order": "ferromagnetic", "kind_of_order_is_decided_in_this_method": false}, "notes_on_the_results": {"notes": ["Every transition is moved up by 0.79 eV, which makes the least direct gap 4.22 eV, as in HSE06. The band gap in HSE06 is 3.55 eV, and without a phonon or the flip of a spin nothing is absorbed between the two.", "The transition across r²SCAN+U's least direct gap, at a point near k = (0.29, 1, −0.16), is forbidden or nearly so: its Kane energy 2|p|²/m is under 0.01 eV. No transition at that point up to 3.0 eV higher has a mean Kane energy of 1 eV.", "Some polarisation reaches 1 per μm at 4.26 eV, but from 4.48 to 4.81 eV none does, and only at 5.64 eV do they all. The first polarisation lies along b and the last nearly perpendicular to the ab plane, 90° apart. In between, the strongest absorption falls back to 0.00 per μm, at 4.68 eV.", "Up to 11 eV, the mean ε₂, smoothed by 0.1 eV, has 5 peaks, of which the lowest in energy and the most prominent are 0.25 at 5.7 eV, 2.1 at 8.9 eV, 2.2 at 9.4 eV and 2.2 at 10.5 eV.", "A weaker band lies below the main absorption, and the onset at 1 per μm may be either's.", "The remaining notes are on the crystal's structure and ground state.", "The crystal's relaxation began in space group P-31c with 18 atoms in the primitive cell, and didn't keep that symmetry.", "The magnetic order is undecided, since the lowest states are too close to rank with confidence."]}, "run_times": {"this_property": ["HSE06 single point with band energies (18 atoms, 30 k-points, bands at 6 k-points, spin-polarised): 2.1 min on 16 vCPUs (Intel Xeon).", "r²SCAN+U single point with independent-particle optics (18 atoms, 128 k-points, 64-point k-mesh for the optics, 167 bands, k·p interpolation between the k-points, spin-polarised): 2.4 min on 16 vCPUs (Intel Xeon).", "r²SCAN+U single point with independent-particle optics (18 atoms, 128 k-points, 1 k-point for the optics, 50 empty bands, spin-polarised): 1.7 min on 16 vCPUs (Intel Xeon).", "Together these used 99 vCPU-minutes."]}}